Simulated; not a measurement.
{"formula": "ZnIrAsO6", "space_group": "P-31c", "property": "lattice thermal conductivity", "of": {"temperature_K": 600}, "method": {"name": "the phonons' Boltzmann equation with three-phonon, four-phonon and isotope scattering but none by electrons or spins, and wave-like tunnelling between branches, on forces from r²SCAN", "program": "The DFT code, phono3py 4.13 and FourPhonon 1.3, with our own scripts for the force constants", "known_error": "In our test of r²SCAN near 300 K on 7 crystals with such strongly damped phonons, it was typically a factor of 1.4 from the measured value, and mostly too low. None of those was a metal or a magnet, or held hydrogen."}, "notes": ["The crystal is taken as perfectly ordered, and any mixing of its elements on one kind of site, as in a solid solution, would usually lower the conductivity, and greatly if their masses differ widely.", "The conductivity is a mean over directions, for the perfect lattice as it is at 0 K, whether or not that survives to this temperature.", "The force constants were fitted to the forces in 78 randomly displaced supercells, without the long-range forces of Born charges, which need a gap.", "The forces are those of the antiferromagnetic state that was calculated, at 0 K. Heat that the spins carry is left out, and so is their scattering of phonons. That scattering would lower the lattice's part, above all where the spins are disordered.", "In r²SCAN the crystal has no gap, or one of under 0.1 eV. Heat that electrons carry, which is most of a good metal's, is left out, and so is their scattering of phonons. In our test, InAs, InSb and black phosphorus, whose calculated gaps are under 0.1 eV, came within 13% of their measured conductivities. Cu, TiC and θ-TaN came within 15% of the lattice's part in published calculations that have that scattering, but W was 4 times as high. Al was about 2 to 3.5 times as high as published even without it. TiN, HfN, TaC and NbC, which were checked for their high values, were 4 to 9 times as high as published lattice parts.", "The strongest bonds set the cubic forces' share, which says little of a loosely held atom.", "The carriers' medians are weighted by the heat that each mode carries, and that of the free path needn't be the product of the other two. These medians follow whichever modes still carry the heat, so more scattering can raise them.", "Branches are counted from the lowest at each wavevector.", "The phonons' mesh has 405 wavevectors, and a listed mode's share of the heat is that of all its equivalent wavevectors together. The modes nearest Γ also stand for the longer waves that the mesh misses, so their shares, and those of the lowest frequencies, depend on the mesh.", "Tunnelling between branches is in the conductivity, and is left out of the shares of the heat and of the medians.", "The heat capacity and the diffusivity too are the vibrations' alone.", "The supercells' electrons are smeared by 0.2 eV, which weakens any anomaly that comes from the Fermi surface.", "Wavevectors q are in the reciprocal axes of the conventional cell.", "The values leave out spin–orbit coupling.", "The remaining notes are on the crystal's structure and ground state.", "Without a U, r²SCAN can turn an insulating oxide or halide with moments into a metal.", "The magnetic orders were compared without spin–orbit coupling, which is strong on Ir, and can change which is lowest.", "r²SCAN can give a metal moments that are too large, or that the real one lacks, and can choose the wrong order."], "caution": "Some of these results are doubtful; see the notes after them.", "values": {"conductivity_W_per_m_K": 3.4, "conductivity_by_axis_W_per_m_K": {"a": 4.1, "b": 4.1, "c": 2.1}, "isotopically_pure_conductivity_W_per_m_K": 3.4, "conductivity_in_100_nm_grains_W_per_m_K": 2.8, "conductivity_by_axis_within_one_100_nm_grain_W_per_m_K": {"a": 3.3, "b": 3.3, "c": 1.7}, "frequency_below_which_heat_is_carried_in_100_nm_grains_cm-1": {"50%": 78, "90%": 266}, "percent_of_heat_by_the_lowest_three_branches_in_100_nm_grains": 61, "lattice_thermal_diffusivity_mm2_per_s": 0.94, "isochoric_heat_capacity_MJ_per_m3_K": 3.62, "heat_carriers": {"median_free_path_nm": 16, "median_speed_km_per_s": 2.9, "median_lifetime_ps": 4.6, "percent_of_heat_capacity_that_carries_half_the_heat": 0.74}, "frequency_below_which_heat_is_carried_cm-1": {"50%": 66, "90%": 191}, "percent_of_heat_by_frequency_cm-1": {"0 to 50": 20, "50 to 100": 57, "100 to 150": 10, "150 to 200": 4, "200 to 250": 1, "250 to 300": 3, "300 to 350": 2, "over 350": 4}, "percent_of_heat_by_branch": {"1": 14, "2": 31, "3": 23, "4": 7, "5": 8, "6": 4, "7 to 54": 14}, "modes_that_carry_the_most_heat": [{"branch": 3, "at": "q = (1/9, 0, 0)", "equivalent_wavevectors": 6, "frequency_cm-1": 58, "speed_km_per_s": 6.5, "lifetime_ps": 11, "percent_of_heat": 9.3}, {"branch": 2, "at": "q = (1/9, 0, 0)", "equivalent_wavevectors": 6, "frequency_cm-1": 30, "speed_km_per_s": 3.4, "lifetime_ps": 34, "percent_of_heat": 8.0}, {"branch": 3, "at": "q = (1/9, 0, 1/5)", "equivalent_wavevectors": 12, "frequency_cm-1": 64, "speed_km_per_s": 5.8, "lifetime_ps": 5.6, "percent_of_heat": 6.4}, {"branch": 2, "at": "q = (1/9, 0, 1/5)", "equivalent_wavevectors": 12, "frequency_cm-1": 36, "speed_km_per_s": 3.0, "lifetime_ps": 16, "percent_of_heat": 5.0}, {"branch": 3, "at": "q = (0, 0, 1/5)", "equivalent_wavevectors": 2, "frequency_cm-1": 36, "speed_km_per_s": 4.6, "lifetime_ps": 18, "percent_of_heat": 2.5}, {"branch": 2, "at": "q = (1/9, 0, 2/5)", "equivalent_wavevectors": 12, "frequency_cm-1": 53, "speed_km_per_s": 2.8, "lifetime_ps": 11, "percent_of_heat": 2.4}, {"branch": 5, "at": "q = (1/9, 0, 2/5)", "equivalent_wavevectors": 12, "frequency_cm-1": 82, "speed_km_per_s": 4.2, "lifetime_ps": 4.1, "percent_of_heat": 1.9}, {"branch": 2, "at": "q = (2/9, −1/9, 1/5)", "equivalent_wavevectors": 6, "frequency_cm-1": 56, "speed_km_per_s": 3.1, "lifetime_ps": 14, "percent_of_heat": 1.8}], "heat_capacity_weighted_anharmonic_linewidth_percent_of_frequency": 4.5, "cubic_forces_at_classical_thermal_displacements_percent_of_harmonic": 17, "four_phonon_percent_of_heat_carrying_phonons_scattering": 14, "tunnelling_percent_of_conductivity": 13}, "structure": {"cell": {"a": 4.982, "c": 8.78}, "sites": [["Zn", "2b", 0, 0, 0], ["Ir", "2c", "1/3", "2/3", 0.25], ["As", "2d", "2/3", "1/3", 0.25], ["O", "12i", 0.0166, 0.3628, 0.6351]], "relaxed_in": "r²SCAN", "starting_structure": "a calculated one from the Alexandria database"}, "ground_state": {"method": "r²SCAN", "program": "dft", "energy_above_hull_meV_per_atom": 70, "magnetic_order": "antiferromagnetic"}, "notes_on_the_results": {"notes": ["The conductivity would be 16% higher without four-phonon scattering, and 1% higher in the relaxation-time approximation.", "Our own correction for the longest sound waves, which phono3py's mesh samples poorly, gives 13% of the conductivity.", "The grains' walls are taken to scatter every phonon. The conductivity in grains includes 0.45 W/(m K) of tunnelling, which was calculated again with the walls' scattering added to the modes' widths. The values by axis within one grain include tunnelling.", "Tunnelling isn't calculated again for the mean values without four-phonon scattering and with one isotope of each element, but is held at 0.45 W/(m K).", "By the fitted force constants, the lowest optical mode at Γ is 70 cm⁻¹, moving the atoms mostly perpendicular to c, with 55% of its kinetic energy on Ir, 24% on O and 22% on As; and the lowest mode of the waves that double the cell, at A, is 46 cm⁻¹, moving the atoms mostly perpendicular to c, with 48% of its kinetic energy on Ir, 22% on O, 19% on As and 11% on Zn. A mode can be low because its atoms are heavy, so these shares needn't show which atom is held most loosely.", "At 600 K its phonons are strongly damped. Heat then also shifts their frequencies, which is left out, and can change the value by a third or more.", "A separate calculation of its harmonic spectrum, by frozen waves, found no imaginary mode at its own wavevectors.", "The remaining notes are on the crystal's structure and ground state.", "The Ir ions lie on a symmetry axis and, by a rough count from the net moment, may have their d level partly filled, and no run started from a Jahn–Teller distortion that alternates from ion to ion. So r²SCAN could have missed a gap that needs such a distortion, or an order of the orbitals or charges.", "Spin–orbit coupling takes the ground state's density of states at the Fermi level from 0.09 to 0.12 per eV per atom.", "By the formula's charges, its Ir has four 5d electrons, and in an octahedron spin–orbit coupling usually leaves such an ion with no moment (J = 0). So the real crystal may well have no moments on Ir, and no order of them. In our tests K₂OsBr₆ and Ba₂YIrO₆ kept their moments even with the coupling, though both are really non-magnetic (Warzanowski et al., doi:10.1103/PhysRevB.108.125120, 2023; and Hammerath et al., arXiv:1707.06027, 2017)."]}, "run_times": {"this_property": ["Drawing of randomly displaced supercells: 3 s on 4 vCPUs (AMD EPYC).", "r²SCAN single point, 82 runs (spin-polarised): from 29 s (54 atoms, 3×3×3 k-mesh) to 2.9 min (90 atoms, 48 k-points) on 16 vCPUs, summing to 93 min.", "phono3py and FourPhonon, phonon Boltzmann transport with three-phonon scattering and randomly sampled four-phonon processes, after a fit of force constants to given forces (18 atoms, 405 three-phonon q-points): 3.6 min on 16 vCPUs (AMD EPYC).", "Together these used 26 vCPU-hours."]}}